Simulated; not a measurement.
{"formula": "HfMoSi", "space_group": "Pnma", "property": "orbital make-up of the electronic states", "method": {"name": "r²SCAN, with Löwdin's projections of the states", "program": "our DFT code", "known_error": "In our tests on 61 crystals, our DFT code and VASP agreed within 0.05 eV on a centre and 1 point on a share nine times in ten, but another choice of orbitals often changes a share by 10 to 60% of itself, and typically moves a centre by 0.1 eV, or by 0.3 for an early metal's d and 0.7 for a metal's p."}, "notes": ["Our DFT code projects the states on free atoms' orbitals, made orthogonal by Löwdin's method, and our own script averages over energy, so counts and shares are approximate.", "A shell's centre is the mean energy of the middle 80% of its filled states, over all its element's atoms, and its marks are the means around their 10% and 90% points. Its count includes its share of the bonds, so a formally empty shell has one too.", "Energies are from the Fermi level, and states are counted down to −17 eV. A shell may have gaps between its marks, so its centre is a mean and needn't be a level. Weight in a distant band can pull a mark far out, and the centre too.", "Densities of states are of both spins, and are converged to about 5%, except beside narrow peaks and in dips. Those at the Fermi level are averaged over about 0.1 eV, so beside a steep edge they take in its tail.", "The rest of the states lies in shells that aren't named, such as most elements' outer s, or in no orbital, as between the atoms. Most metals' empty p shells aren't projected on, so their neighbours' counts and shares take in part of that weight.", "These states are calculated without spin–orbit coupling, which would split Hf 5d."], "structure": {"cell": {"a": 6.928, "b": 3.486, "c": 8.174}, "sites": [["Hf", "4c", 0.044, 0.25, 0.1674], ["Mo", "4c", 0.1338, 0.25, 0.5625], ["Si", "4c", 0.2565, 0.25, 0.8631]], "relaxed_in": "r²SCAN", "starting_structure": "a calculated one from the Materials Project"}, "values": {"filled_shells": {"Hf 5d": {"electrons_per_atom": 3.1, "centre_eV": -2.67, "lower_mark_eV": -6.7, "upper_mark_eV": -0.9}, "Mo 4d": {"electrons_per_atom": 5.4, "centre_eV": -2.74, "lower_mark_eV": -5.5, "upper_mark_eV": -1.1}, "Si 3p": {"electrons_per_atom": 2.9, "centre_eV": -3.75, "lower_mark_eV": -5.7, "upper_mark_eV": -1.7}}, "states_at_the_fermi_level_per_eV_per_atom": 0.38, "mean_states_per_eV_per_atom_in_ranges_from_the_fermi_level": {"−1.5 to 0 eV": 0.42, "−0.3 to 0 eV": 0.36, "0 to 0.3 eV": 0.42, "0 to 1.5 eV": 0.65}, "shares_at_the_fermi_level_percent": {"Mo 4d": 52, "Hf 5d": 36, "Si 3p": 7, "the rest": 5}, "states_at_the_fermi_level_per_eV_per_atom_of_its_element": {"Hf 5d": 0.41, "Mo 4d": 0.6, "Si 3p": 0.08}}, "ground_state": {"method": "r²SCAN", "program": "our DFT code", "energy_above_hull_meV_per_atom": 0, "magnetic_order": "none"}, "notes_on_the_results": {"notes": ["Within 1.5 eV of the Fermi level the density of states, per eV and atom and averaged over about 0.1 eV, is highest (1.15) at the upper end of that range. Within 1.5 eV of the Fermi level it is lowest (0.18) at −0.55 eV."]}, "run_times": {"this_property": ["Our DFT code, r²SCAN single point with density of states (12 atoms, 250 k-points, 1,520-point k-mesh for the density of states): 36 s on 16 vCPUs (AMD EPYC)."]}}